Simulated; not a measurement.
{"formula": "BaCa2RuO5", "space_group": "Immm", "property": "band gap", "method": {"name": "HSE06, without phonons or spin–orbit coupling", "program": "dft", "known_error": "In our tests HSE06 left no gap in two magnets that are measured to have one of about 1 eV or more."}, "notes": ["The calculation keeps the crystal's symmetry, so it could miss a gap that needs orbitals or charges to order, or atoms to pair.", "Spin–orbit coupling, which is left out, can open a gap in a partly filled 4d or 5d shell.", "The remaining notes are on the crystal's structure and ground state.", "Without a U, r²SCAN can turn an insulating oxide or halide with moments into a metal.", "r²SCAN can give a metal moments that are too large, or that the real one lacks, and can choose the wrong order."], "caution": "The crystal's structure or ground state is in some doubt; see the notes after the results.", "values": {"band_gap_eV": 0.0}, "structure": {"cell": {"a": 3.872, "b": 5.803, "c": 11.128}, "sites": [["Ba", "2a", 0, 0, 0], ["Ca", "4j", 0.5, 0, 0.2878], ["Ru", "2c", 0.5, 0.5, 0], ["O", "2d", 0.5, 0, 0.5], ["O", "8l", 0, 0.2356, 0.3661]], "relaxed_in": "r²SCAN", "starting_structure": "a calculated one, made by putting other elements into a structure from the Materials Project or the Crystallography Open Database and relaxing it with the learned potential PET-OMat"}, "ground_state": {"method": "r²SCAN", "program": "dft", "energy_above_hull_meV_per_atom": 39, "band_gap_eV": 0.0, "magnetic_order": "antiferromagnetic"}, "notes_on_the_results": {"notes": ["The remaining notes are on the crystal's structure and ground state.", "The ground state leaves out spin–orbit coupling, which is strong on Ru, and can change or remove the moments, and with them the order and any gap."]}, "run_times": {"this_property": ["HSE06 single point with band energies (18 atoms, 100 k-points, bands at 8 k-points, spin-polarised): 15 min on 16 vCPUs (AMD EPYC).", "HSE06 single point with band energies (18 atoms, 100 k-points, bands at 8 k-points, spin-polarised): 8.3 min on 32 vCPUs (AMD EPYC).", "PBEsol+U single point, 4 runs (18 atoms, 15 k-points, spin-polarised): 10 to 12 s each on 4 vCPUs (AMD EPYC), summing to 43 s.", "PBEsol+U search for the lowest filling of the orbitals (18 atoms, 15 k-points, spin-polarised, light settings): 77 s on 4 vCPUs (AMD EPYC).", "PBEsol+U single point (18 atoms, 15 k-points, spin-polarised): 9 s on 4 vCPUs (AMD EPYC).", "Together these used 8.7 vCPU-hours."]}}